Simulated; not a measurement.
{"formula": "La5RuTe4", "space_group": "I4/m", "property": "relaxed structure and formation energy", "method": {"name": "r²SCAN+rVV10", "program": "dft", "known_error": "On compounds with a large volume per atom in our tests, it missed measured formation enthalpies by 0.06 eV per atom and volumes by 1.7% on average. Its competing phases and elements may have used one too. Put on one zero, their energies agreed within 0.13 meV per atom in nine of ten, but about one magnetic run in fifty ended in another state."}, "notes": ["A learned potential took the relaxation's first steps, and DFT finished it. No distortion of lower symmetry was looked for, except any that an order of spins or orbitals brings, so the crystal may be unstable against one.", "The values with spin–orbit coupling rest on a further run, with no atom moved. All the others leave it out.", "The hull is built from a list of measured and predicted phases of these elements, in the same method. Most of those were relaxed by a learned potential and then loosely by DFT, which in a few left the potential's cell as it was.", "In our tests the cohesive energies of 22 transition metals missed by 0.4 eV per atom on average, and a compound carries its elements' errors in proportion.", "The states at the Fermi level are averaged over about 0.1 eV.", "A label such as La1 counts that element's sites, in the structure's order.", "The formation energy is relative to double hcp La, hcp Ru and trigonal Te.", "Our list of phases has no other structure of this formula, so none was compared."], "values": {"formation_energy_eV_per_atom": -1.517, "energy_above_hull_meV_per_atom": 15, "cohesive_energy_eV_per_atom": 5.3, "band_gap_eV": 0.0, "states_at_fermi_level_per_eV_per_atom": 0.86, "unenhanced_sommerfeld_coefficient_mJ_per_K2_per_mol_of_atoms": 2.02, "density_g_per_cm3": 6.58, "volume_Å3_per_atom": 32.94, "magnetic_order": "none", "formation_energy_with_spin_orbit_eV_per_atom": -1.512, "band_gap_with_spin_orbit_eV": 0.0, "states_at_fermi_level_with_spin_orbit_per_eV_per_atom": 0.85, "dimensions_of_bonding": 3, "is_polar": false, "nearest_neighbours_Å": {"La–Ru": 2.75, "La–Te": 3.21}, "neighbours": {"La1": "4 Te at 3.21 Å and 2 Ru at 3.27 Å", "La2": "1 Ru at 2.75 Å, 5 Te (1 at 3.23, 3 at 3.30 and 1 at 3.47 Å) and 2 La at 3.88 Å", "Ru": "6 La (4 at 2.75 and 2 at 3.27 Å) [octahedron, uneven bonds]", "Te": "6 La at 3.21 to 3.47 Å"}, "lowest_mixture_of_other_formulas": [{"formula": "La6RuTe5", "space_group": "C2/m", "share_of_atoms": 0.96, "formation_energy_eV_per_atom": -1.586, "structure_is_by_analogy": true}, {"formula": "La2Ru", "space_group": "Pnma", "share_of_atoms": 0.03, "formation_energy_eV_per_atom": -0.296, "structure_is_from": "OQMD"}, {"formula": "Ru", "share_of_atoms": 0.01}], "energy_above_that_mixture_meV_per_atom": 15}, "structure": {"cell": {"a": 10.043, "c": 6.532}, "sites": [["La", "2a", 0, 0, 0], ["La", "8h", 0.2419, 0.4099, 0], ["Ru", "2b", 0, 0, 0.5], ["Te", "8h", 0.088, 0.6923, 0]], "relaxed_in": "r²SCAN+rVV10", "before_relaxation": {"source": "a calculated one from the Alexandria database", "space_group": "I4/m", "cell": {"a": 10.08, "c": 6.53}, "sites": [["La", "2a", 0, 0, 0], ["La", "8h", 0.2398, 0.4087, 0], ["Ru", "2b", 0, 0, 0.5], ["Te", "8h", 0.0881, 0.6922, 0]]}}, "notes_on_the_results": {"notes": ["Through its 4 Te, La1 shares edges with 4 La, and corners with 12 La (La–Te–La 82 to 167°). Through its 5 Te, La2 shares edges with 8 La, and corners with 9 La (La–Te–La 73 to 174°). That count leaves out Ru.", "The relaxed crystal is itself among the listed phases, one from Alexandria.", "No lower state came from starting with parallel or opposed spins."]}, "run_times": {"relaxation_and_ground_state": ["The learned potential PET-MAD, first guess at the structure, which DFT may not use (10 atoms): 10 s on 4 vCPUs (Intel Xeon).", "r²SCAN+rVV10 single point, 2 runs (10 atoms): 12 s (96 k-points, light settings) and 20 s (32 k-points, spin-polarised) on 4 vCPUs (AMD EPYC).", "r²SCAN+rVV10 single point, 15 runs: from 11 s (10 atoms, 96 k-points, spin-polarised, light settings) to 31 s (20 atoms, 48 k-points, spin-polarised, light settings) on 16 vCPUs (AMD EPYC), summing to 4.2 min.", "r²SCAN+rVV10 relaxation (10 atoms, 108 k-points, 4 steps): 14 s on 16 vCPUs (AMD EPYC).", "r²SCAN+rVV10 single point with band energies (10 atoms, 160 k-points, bands at 107 k-points): 20 s on 16 vCPUs (AMD EPYC).", "r²SCAN+rVV10 single point with density of states (10 atoms, 81 k-points, 648-point k-mesh for the density of states): 9 s on 16 vCPUs (AMD EPYC).", "r²SCAN+rVV10+SOC single point with density of states (10 atoms, 81 k-points, 648-point k-mesh for the density of states): 58 s on 16 vCPUs (AMD EPYC).", "Together these used 97 vCPU-minutes."]}}